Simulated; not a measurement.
{"step": "Mo(CH3NCH2)* → Mo* + CH3NCH2*", "covered_by": "Si*, 24 in the cell, or 17.7 a nm²", "face": "Mo₃Si(110)", "about": "Part of a network of reactions for the thermal atomic layer deposition of Mo3Si on itself. The slab was cut from the crystal at rev-vdW-DF2's lattice (a = 4.891 Å), and is 6.7 Å thick, with its lowest 44% of atoms held and Si outermost. In rev-vdW-DF2 it had the lowest surface energy of 15 endings of 5 low-index faces that aren't polar, each in its smallest cell, at chemical potentials midway between those of the film's equilibria with its two neighbouring solids. In rev-vdW-DF2's tests of this slab with Cl, CO and an adatom, a finer k-mesh than the energies' moved an energy of adsorption by up to 0.008 eV (0.5%), a wider cell (where the site was the same) by 0.005 eV (0.3%), and more held layers by 0.05 eV (3.1%), where the percentages are of those energies' mean size.", "method": "Plane-wave PAW DFT in our DFT code. rev-vdW-DF2 made the structures and vibrations, from starts that learned potentials proposed, and r²SCAN+rVV10, optB88-vdW and RPBE are single points on those structures. optB88-vdW is close kin to rev-vdW-DF2, so their agreement shows little. RPBE has no dispersion, so it binds large fragments too weakly, to the slab and to each other. A star marks what is adsorbed. Energies are electronic, with no zero-point energy unless they say so. PET-MAD ran with D3 dispersion. The slab is Mo48Si24, with its lowest 32 atoms held, in a cell of 1.35 nm² by 27.5 Å, with a dipole correction. Its k-mesh is 2×2 shifted for structures and 3×3 shifted for energies, which are extrapolated from a Gaussian smearing of 0.2 eV. Each energy had a search for lower electronic states. rev-vdW-DF2's also tested for a magnet, and the other methods have spin only where it found one. In a bond or a structure the slab's atoms are marked (s) and the layer's (l), and z is from the slab's highest atom under the layer alone. Atoms count as bonded within 1.22 times the sum of their covalent radii plus 0.1 Å, and hollows of different stacking aren't told apart. Wavenumbers are with the slab held still, so by the reduced mass the stretch of a bond to one of its atoms is too low, by up to about half where that atom is much the lighter. The layer is held still too, so the stretch of a heavy atom's bond to one of its light atoms can be several times too low. The layer serves as the surface. Its atoms stay near their places in the lowest arrangement found in which all touch the slab, and none of the slab's moves by over about 1.8 Å. Each energy is taken against that layer alone. Whatever the equation names is added to the whole layer. Whether such a layer would form, or last at a process's temperature, isn't tested here. Each reactant and product is at its lowest found, in a cell of its own with the whole layer.", "the_layer_alone_in_rev-vdW-DF2": {"copies_by_their_bonds": {"Si to 1 Si": 7, "Si to 3 Mo and 2 Si": 5, "Si to 2 Mo and 2 Si": 4, "Si to 1 Mo": 3, "Si to 2 Mo and 1 Si": 2, "Si to 3 Mo and 1 Si": 2, "Si to 3 Mo and 3 Si": 1}, "contacts_of_bonding_length_between_copies": {"Si–Si": 40}}, "search": "The learned potential PET-MAD began 36 scans and 80 guesses with the bonds half made, and refined the lowest. DFT tried 4 of its lowest paths, and a lower one may exist. Moves between sites are taken to be faster than the step.", "known_errors": ["Against 15 barriers of small molecules on Ru, Rh, Ir and NiAl, derived from measurements (three are those of functionals that match molecular beams, one of them RPBE), the mean absolute error was 0.41 eV (46% of the mean size) in rev-vdW-DF2, 0.50 (55%) in r²SCAN+rVV10, 0.35 (39%) in optB88-vdW and 0.16 (18%) in RPBE. On average rev-vdW-DF2 put the 7 from the gas 0.56 eV (77%) too low, the 5 splittings on the surface 0.29 eV (31%) too low and the 3 recombinations 0.28 eV (22%) too high. In rev-vdW-DF2, 29 differences between them of over 0.2 eV (0.87 on average) were 58% off, and 86% had the right sign. So rev-vdW-DF2 missed our pass mark (0.2 eV and 25%, with differences under 50% off and 85% right in sign). RPBE met it. Trends between faces are barely tested. No measured case had a halogen, a precursor or a large ligand, or was on Mo or a silicide.", "In all 26 whole reactions that were checked against tabulated enthalpies (of metal halides, carbonyls and RuO₄), all four methods put the way from the gaseous precursor to the film too far uphill, by a mean 1.6 to 1.9 eV a molecule (47% to 57% of the mean size). Their spread doesn't show this error, and how it's shared among the steps is unknown.", "That check is of clean faces. Among spectators only two values were checked, water's binding among O on Ru and CO's barrier to burning among O on Rh (with 0.44 of a layer, against the measured 0.5), and the mean absolute error was 0.18 eV (20% of the mean size) in rev-vdW-DF2, 0.33 (37%) in r²SCAN+rVV10, 0.18 (21%) in optB88-vdW and 0.27 (30%) in RPBE. These are too few for a pass.", "A lower arrangement may exist. A fragment that is no step's reactant has seldom had such a start.", "Of 161 random states and tops on covered faces, a search twice as long from another seed found one lower by over 0.1 eV for 29 (18%), by 1.12 eV at most, and only a higher one for 25. It found one for 1 of the 2 that had none.", "In 14 random cases with no spin in the narrower cells, VASP's r²SCAN+rVV10 gave the saddles' heights over their two ends within 0.008 eV of this program's on average (1.0% of their mean size), and 0.04 eV at worst."], "outcome": "On the lowest proposed path DFT couldn't converge this step's saddle, so the barrier is only an estimate, which may be too high or too low. The top is no stationary point: DFT relaxed it with its reacting coordinates held where PET-MAD's path was highest, and with springs on any other bond within the adsorbate that was about to part. ", "top_above_the_reactants_eV": {"clean": {"rev-vdW-DF2": 1.09, "r²SCAN+rVV10": 1.17, "optB88-vdW": 1.05, "RPBE": 1.16}}, "top_above_the_products_eV": {"clean": {"rev-vdW-DF2": 0.63, "r²SCAN+rVV10": 0.66, "optB88-vdW": 0.6, "RPBE": 0.58}}, "reaction_energy_eV": {"covered": {"rev-vdW-DF2": 0.07, "r²SCAN+rVV10": -0.2, "optB88-vdW": 0.15, "RPBE": -0.08, "range": "0.35 eV, 280% of their mean size (0.35 eV without RPBE)", "signs": "differ"}, "clean": {"rev-vdW-DF2": 0.45, "r²SCAN+rVV10": 0.52, "optB88-vdW": 0.45, "RPBE": 0.58}}, "in_rev-vdW-DF2": {"apart": {"Mo(CH3NCH2)*": "Mo to 1 Mo and 7 Si; N to 1 Si", "Mo*": "Mo to 1 Mo and 6 Si", "CH3NCH2*": "C to 1 Si; N to 1 Si"}, "at_the_top": {"bonds_to_the_slab_Å": {"Mo1–Si(l)": [2.42, 2.49, 2.49, 2.52, 2.53, 2.56], "Mo1–Mo(s)": [3.31], "N5–Si(l)": [1.82]}, "own_bonds_Å": {"C2–H3": 1.09, "C2–H4": 1.09, "C2–N5": 1.36, "N5–C6": 1.47, "C6–H7": 1.1, "C6–H8": 1.1, "C6–H9": 1.11}, "bader_charge_e": -0.4, "bader_charges_e": {"Mo1": 0.17, "C2": 0.32, "H3": 0.05, "H4": 0.06, "N5": -1.39, "C6": 0.32, "H7": 0.02, "H8": 0.03, "H9": 0.02}, "work_function_eV": {"the_layer_alone": 4.65, "with_it": 4.14}, "wavenumbers_cm-1": "90i 65 72 163 168 190 203 225 261 311 495 516 656 925 1056 1080 1208 1251 1391 1421 1434 1450 2883 2974 3016 3037 3145"}}, "doubts": ["Some of these results are doubtful; see the notes after them."], "notes_on_the_results": {"doubts": ["Mo(CH3NCH2)* moves distant atoms of the slab or the layer by up to 0.6 Å, so its energy may include a change of the face itself.", "Mo* moves distant atoms of the slab or the layer by up to 0.55 Å, so its energy may include a change of the face itself.", "In rev-vdW-DF2 1 of 3 starts of Mo* didn't stay as they were. The lowest of those moved an atom of the surface by 1.7 Å, 0.87 eV below the given state, which may be short-lived."]}, "run_times": ["a search for a fragment's layers with the learned potential PET-MAD (104 atoms): 2,033 s on 16 vCPUs (AMD EPYC).", "anneals by molecular dynamics, and relaxations with a learned potential, and not DFT (96 atoms): 96 s on one shared H100.", "relaxations with a learned potential, and not DFT (96 atoms): 3 s on one shared H100.", "rev-vdW-DF2 relaxation of a slab in our DFT code, 5 runs (96 atoms): 106 to 278 s each on 16 vCPUs (AMD EPYC).", "rev-vdW-DF2 single point on a slab in our DFT code, with a search for lower electronic states, 4 runs (96 to 105 atoms): 53 to 667 s each on 16 vCPUs (AMD EPYC).", "a search for a fragment's poses with the learned potential PET-MAD (105 atoms): 1,532 s on 16 vCPUs (Intel Xeon).", "a search for a step's saddles with the learned potential PET-MAD (105 atoms): 3,559 s on 16 vCPUs (AMD EPYC).", "rev-vdW-DF2 search for a saddle and its ends in our DFT code, with the learned potential PET-MAD choosing the steps (105 atoms): 10,051 s on 16 vCPUs (Intel Xeon).", "r²SCAN+rVV10 single point on a slab in our DFT code, with a search for lower electronic states, 2 runs (96 to 105 atoms): 182 to 326 s each on 16 vCPUs (AMD EPYC).", "optB88-vdW single point on a slab in our DFT code, with a search for lower electronic states, 2 runs (96 to 105 atoms): 75 to 84 s each on 16 vCPUs (AMD EPYC, Intel Xeon).", "RPBE single point on a slab in our DFT code, with a search for lower electronic states, 2 runs (96 to 105 atoms): 76 to 86 s each on 16 vCPUs (Intel Xeon).", "rev-vdW-DF2 force constants of an adsorbate by finite differences in our DFT code, 2 runs (105 atoms): 1,159 to 1,318 s each on 16 vCPUs (Intel Xeon)."]}